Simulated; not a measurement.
{"formula": "C12H22CdCl2N4S2", "space_group": "P-1", "property": "relaxed structure and formation energy", "method": {"name": "r²SCAN+rVV10", "program": "dft", "known_error": "On molecular and organic crystals with hydrogen in our tests, none with a Hubbard U, it put 14 formation energies 0.1 eV per atom below their measured enthalpies, and made volumes 5% too small, on average. Its competing phases and elements may have used one too. Put on one zero, their energies agreed within 0.13 meV per atom in nine of ten, but about one magnetic run in fifty ended in another state."}, "notes": ["The hull is built from a list of measured and predicted phases of these elements, in the same method. Most of those were relaxed by a learned potential and then loosely by DFT, which in a few left the potential's cell as it was.", "The formation energy leaves out zero-point energy, which matters with so much hydrogen, and in our tests those of compounds rich in N–H bonds lay 0.06 to 0.19 eV per atom below their measured enthalpies.", "An organic compound can lie far above the hull and still keep, since its bonds change only over high barriers.", "The groups are judged by their atoms' distances, and leave out bonds to metals.", "A label such as N1 counts that element's sites, in the structure's order.", "Our list of phases has no other structure of this formula, so none was compared.", "The gap in r²SCAN+rVV10 is typically 20 to 30% too narrow, by our tests."], "values": {"formation_energy_eV_per_atom": -0.234, "energy_above_hull_meV_per_atom": 141, "cohesive_energy_eV_per_atom": 4.26, "band_gap_eV": 4.2, "gap_is_direct": false, "least_direct_gap_eV": 4.26, "density_g_per_cm3": 1.75, "volume_Å3_per_atom": 10.37, "magnetic_order": "none", "covalent_groups_of_non_metals_per_formula_unit": {"CNS": 2, "C10H22N2": 1}, "dimensions_of_bonding": 1, "is_polar": false, "nearest_neighbours_Å": {"N–H": 1.03, "H–C": 1.09, "N–C": 1.18, "C–S": 1.63, "H–Cl": 2.08, "N–Cd": 2.33}, "neighbours": {"N1": "1 C at 1.18 Å and 1 Cd at 2.33 Å (C–N–Cd 134°)", "N2": "2 H at 1.03 and 1.04 Å (108° apart) and 2 C at 1.49 Å (C–N–C 113°)", "H1, H2, H3, H5, H6, H7, H8, H9 and H11": "1 C at 1.09 to 1.10 Å", "H4": "1 N at 1.04 Å, facing 1 Cl at 2.08 Å (N–H···Cl 170°)", "H10": "1 N at 1.03 Å, facing 1 Cl at 2.25 Å (N–H···Cl 141°)", "Cd": "2 N at 2.33 Å (180° apart), 2 Cl at 2.60 Å and 2 S at 2.79 Å [CdN₂Cl₂S₂ octahedron, angles 85 to 95°]", "C1 and C3": "2 H at 1.09 to 1.10 Å (107° apart) and 2 C at 1.51 to 1.53 Å (C–C–C 111 to 112°)", "C2": "1 H at 1.10 Å and 3 C at 1.53 Å", "C4 and C5": "2 H at 1.09 Å (109° apart), 1 N at 1.49 Å and 1 C at 1.51 Å (N–C–C 111°)", "C6": "1 N at 1.18 Å and 1 S at 1.63 Å (N–C–S 178°)", "S": "1 C at 1.63 Å and 1 Cd at 2.79 Å (C–S–Cd 98°)", "Cl": "1 H at 2.08 Å (bonded to another atom) and 1 Cd at 2.60 Å"}, "lowest_mixture_of_other_formulas": [{"formula": "NH4Cl", "space_group": "P-43m", "share_of_atoms": 0.279, "formation_energy_eV_per_atom": -0.706, "structure_is_from": "the Materials Project"}, {"formula": "(NH4)2S", "space_group": "Fm-3m", "share_of_atoms": 0.256, "formation_energy_eV_per_atom": -0.377, "structure_is_from": "OQMD"}, {"formula": "C", "share_of_atoms": 0.244}, {"formula": "CH4", "space_group": "I-43m", "share_of_atoms": 0.174, "formation_energy_eV_per_atom": -0.258, "structure_is_from": "the Materials Project"}, {"formula": "CdS", "space_group": "P6_3mc", "share_of_atoms": 0.046, "formation_energy_eV_per_atom": -0.786, "structure_is_from": "the Materials Project"}], "energy_above_that_mixture_meV_per_atom": 141}, "measured": ["Measured at an unlisted temperature: a = 5.872 Å, b = 8.975 Å, c = 9.219 Å, α = 78.23°, β = 78.19° and γ = 88.73° (Jia et al., CrystEngComm, 2012; COD 7208710). The relaxed volume is 4.2% smaller. In the measured cell, the relaxed fractional coordinates put every atom but H within 0.13 Å of its measured place, and every H within 0.27 Å. A measured place of H is often rough, above all where it was found with X-rays, which hardly see H and put it too near the atom that it is bonded to.", "Measured: volume 10.82 Å³/atom (293 K, diffraction)."], "structure": {"cell": {"a": 5.818, "b": 8.877, "c": 9.074, "alpha": 76.7, "beta": 77.91, "gamma": 88.85}, "sites": [["N", "2i", 0.2577, 0.9516, 0.1688], ["N", "2i", 0.2606, 0.2644, 0.2323], ["H", "2i", 0.0648, 0.5055, 0.748], ["H", "2i", 0.0404, 0.2322, 0.6152], ["H", "2i", 0.1228, 0.7426, 0.5308], ["H", "2i", 0.1098, 0.2337, 0.2004], ["H", "2i", 0.1454, 0.6398, 0.2377], ["H", "2i", 0.2071, 0.078, 0.4247], ["H", "2i", 0.2651, 0.4814, 0.4761], ["H", "2i", 0.2928, 0.4697, 0.0609], ["H", "2i", 0.4113, 0.2226, 0.427], ["H", "2i", 0.4012, 0.2145, 0.1737], ["H", "2i", 0.4693, 0.4626, 0.2], ["Cd", "1a", 0, 0, 0], ["C", "2i", 0.048, 0.2828, 0.4931], ["C", "2i", 0.0929, 0.4584, 0.4518], ["C", "2i", 0.1061, 0.5158, 0.2778], ["C", "2i", 0.2402, 0.2026, 0.4018], ["C", "2i", 0.295, 0.436, 0.1839], ["C", "2i", 0.4297, 0.8801, 0.173], ["S", "2i", 0.3372, 0.2235, 0.8177], ["Cl", "2i", 0.2029, 0.7848, 0.8725]], "relaxed_in": "r²SCAN+rVV10", "before_relaxation": {"source": "a measured one from the Crystallography Open Database", "space_group": "P-1", "cell": {"a": 5.872, "b": 8.975, "c": 9.219, "alpha": 78.23, "beta": 78.19, "gamma": 88.73}, "sites": [["N", "2i", 0.265, 0.9448, 0.1646], ["N", "2i", 0.2703, 0.2649, 0.2358], ["H", "2i", 0.0331, 0.5048, 0.7424], ["H", "2i", 0.0427, 0.2477, 0.598], ["H", "2i", 0.0936, 0.7374, 0.5339], ["H", "2i", 0.144, 0.239, 0.204], ["H", "2i", 0.1475, 0.6216, 0.2567], ["H", "2i", 0.2151, 0.0969, 0.4255], ["H", "2i", 0.2443, 0.4793, 0.4779], ["H", "2i", 0.302, 0.4659, 0.0853], ["H", "2i", 0.3934, 0.2225, 0.4312], ["H", "2i", 0.411, 0.222, 0.198], ["H", "2i", 0.4539, 0.4607, 0.2078], ["Cd", "1a", 0, 0, 0], ["C", "2i", 0.0532, 0.2856, 0.4904], ["C", "2i", 0.0948, 0.4586, 0.4535], ["C", "2i", 0.1147, 0.5129, 0.2834], ["C", "2i", 0.2479, 0.2056, 0.402], ["C", "2i", 0.3034, 0.4329, 0.192], ["C", "2i", 0.4379, 0.8795, 0.1667], ["S", "2i", 0.3241, 0.2201, 0.8307], ["Cl", "2i", 0.1947, 0.7909, 0.8655]]}}, "notes_on_the_results": {"notes": ["DFT reaches this structure both by itself and after a learned potential has taken the relaxation's first steps. No distortion of lower symmetry was looked for, except any that an order of spins or orbitals brings, so the crystal may be unstable against one.", "The strongest bonds, judged by their lengths, form chains and separate C₁₀H₂₂N₂ groups, and the shortest contact between those is H–Cl at 2.08 Å. Between atoms other than H it is N–N at 2.96 Å.", "The formation energy is relative to N₂ molecules, H₂ molecules, hcp Cd, graphite, orthorhombic S₈ and Cl₂ molecules.", "No moments survive from a start with parallel spins.", "The band gap is indirect, from Γ to the zone-boundary point k = (0.5, −0.5, 0). The least direct gap lies at the zone-boundary point k = (0, 0, 0.5). Here k is in the reciprocal axes of the conventional cell."]}, "run_times": {"relaxation_and_ground_state": ["The learned potential PET-MAD, first guess at the structure, which DFT may not use (43 atoms): 28 s on 4 vCPUs (AMD EPYC).", "r²SCAN+rVV10 single point, 2 runs (43 atoms, 24 k-points, spin-polarised): 13 to 14 s each on 16 vCPUs (AMD EPYC).", "r²SCAN+rVV10 relaxation, 3 runs (43 atoms): from 19 s (18 k-points, 10 steps) to 28 s (24 k-points, 11 steps) on 16 vCPUs (AMD EPYC), summing to 67 s.", "r²SCAN+rVV10 single point with band energies, 2 runs (43 atoms, 24 k-points): 14 s (bands at 68 k-points) and 14 s (bands at 30 k-points) on 16 vCPUs (AMD EPYC).", "Together these used 34 vCPU-minutes."]}}